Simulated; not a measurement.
{"formula": "CuAuSeS3", "space_group": "P2_1/m", "property": "relaxed structure and formation energy", "method": {"name": "r²SCAN", "program": "dft", "known_error": "On compounds other than oxides and halides in our tests, it missed measured formation enthalpies by 0.06 eV per atom and volumes by 1.6% on average. Its competing phases and elements may have used any of our builds. Put on one zero, their energies agreed within 0.13 meV per atom in nine of ten, but about one magnetic run in fifty ended in another state."}, "notes": ["A learned potential took the relaxation's first steps, and DFT finished it. No distortion of lower symmetry was looked for, except any that an order of spins or orbitals brings, so the crystal may be unstable against one.", "The values with spin–orbit coupling rest on a further run, with no atom moved. All the others leave it out.", "The hull is built from a list of measured and predicted phases of these elements, in the same method. Most of those were relaxed by a learned potential and then loosely by DFT, which in a few left the potential's cell as it was.", "In our tests the cohesive energies of 22 transition metals missed by 0.4 eV per atom on average, and a compound carries its elements' errors in proportion.", "A label such as S1 counts that element's sites, in the structure's order.", "The formation energy is relative to fcc Cu, fcc Au, trigonal Se and orthorhombic S₈.", "Our list of phases has no other structure of this formula, so none was compared.", "r²SCAN puts Cu's and Ag's filled d levels too high, so such a compound's gap is typically 0.6 to 1.1 eV too narrow, and can close."], "caution": "Some of these results are doubtful; see the notes after them.", "structure": {"cell": {"a": 4.467, "b": 7.074, "c": 7.73, "beta": 92.88}, "sites": [["Cu", "2e", 0.4449, 0.25, 0.3308], ["Au", "2a", 0, 0, 0], ["Se", "2e", 0.5637, 0.25, 0.6434], ["S", "2e", 0.6758, 0.25, 0.0745], ["S", "4f", 0.1239, 0.5052, 0.3034]], "relaxed_in": "r²SCAN", "before_relaxation": {"source": "a calculated one from the Open Quantum Materials Database", "space_group": "P2_1/m", "cell": {"a": 4.447, "b": 7.128, "c": 7.802, "beta": 93.15}, "sites": [["Cu", "2e", 0.4477, 0.25, 0.3294], ["Au", "2a", 0, 0, 0], ["Se", "2e", 0.5684, 0.25, 0.6417], ["S", "2e", 0.6698, 0.25, 0.0708], ["S", "4f", 0.116, 0.5042, 0.3044]]}}, "values": {"formation_energy_eV_per_atom": -0.101, "energy_above_hull_meV_per_atom": 40, "cohesive_energy_eV_per_atom": 3.22, "band_gap_eV": 0.46, "gap_is_direct": false, "least_direct_gap_eV": 1.05, "density_g_per_cm3": 5.93, "volume_Å3_per_atom": 20.33, "magnetic_order": "none", "formation_energy_with_spin_orbit_eV_per_atom": -0.108, "band_gap_with_spin_orbit_eV": 0.48, "least_direct_gap_with_spin_orbit_eV": 1.06, "dimensions_of_bonding": 3, "is_polar": false, "nearest_neighbours_Å": {"Se–S": 2.25, "Cu–S": 2.28, "Au–S": 2.38}, "neighbours": {"Cu": "3 S (1 at 2.28 and 2 at 2.31 Å) and 1 Se at 2.45 Å [CuS₃Se, with angles of 101, 103 and 141°]", "Au": "4 S at 2.38 Å [AuS₄ square, angles 84 to 96°]", "Se": "2 S at 2.25 Å and 1 Cu at 2.45 Å", "S1": "1 Cu at 2.28 Å and 2 Au at 2.38 Å", "S2": "1 Se at 2.25 Å, 1 Cu at 2.31 Å and 1 Au at 2.38 Å"}, "shortest_distances_of_other_pairs_Å": {"Au–Au": 3.54, "Cu–Au": 3.62}, "lowest_mixture_of_other_formulas": [{"formula": "AuSe", "space_group": "C2/m", "share_of_atoms": 0.333, "formation_energy_eV_per_atom": -0.132, "structure_is_from": "the Materials Project"}, {"formula": "CuS", "space_group": "R-3m", "share_of_atoms": 0.333, "formation_energy_eV_per_atom": -0.293, "structure_is_from": "our own calculations"}, {"formula": "S", "share_of_atoms": 0.333}], "energy_above_that_mixture_meV_per_atom": 40}, "notes_on_the_results": {"notes": ["With a gap as narrow as this crystal's, r²SCAN can put the wrong valley lowest, as it does in Ge.", "Through its 3 S, Cu shares corners with 4 Au. Through its 4 S, Au shares corners with 4 Cu and 2 Au (Au–S–Au 96°). That count leaves out Se.", "The CuS in the mixture lies 8 meV per atom below a measured form, which is in space group P6_3/mmc (COD 9009723).", "No moments survive from a start with parallel spins.", "The band gap is indirect, from a point near k = (0.45, 0, 0.26) to Γ. The least direct gap lies at a point near k = (0.41, 0, 0.12). Here k is in the reciprocal axes of the conventional cell."]}, "run_times": {"relaxation_and_ground_state": ["The learned potential PET-MAD, first guess at the structure, which DFT may not use (12 atoms): 11 s on 4 vCPUs (Intel Xeon).", "r²SCAN single point, 4 runs (12 atoms): from 11 s (54 k-points) to 43 s (192 k-points) on 4 vCPUs, summing to 91 s.", "r²SCAN relaxation (12 atoms, 84 k-points, 7 steps): 14 s on 16 vCPUs (AMD EPYC).", "r²SCAN single point with band energies, 2 runs (12 atoms, 90 k-points): 9 s (bands at 65 k-points) and 10 s (bands at 175 k-points) on 16 vCPUs (AMD EPYC).", "r²SCAN single point with band energies, 3 runs (12 atoms, 90 k-points, bands at 15 k-points): 21 to 37 s each on 4 vCPUs (Intel Xeon), summing to 83 s.", "r²SCAN+SOC single point with band energies (12 atoms, 54 k-points, bands at 16 k-points): 16 s on 16 vCPUs (AMD EPYC).", "Together these used 25 vCPU-minutes."]}}